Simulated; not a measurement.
{"formula": "Cs2Cu2NiF6", "space_group": "C2/m", "property": "refractive index and optical absorption", "method": {"name": "r²SCAN+U by independent particles, moved to HSE06's gap, without excitons, local fields, phonons or spin–orbit coupling", "program": "dft", "known_error": "We have no test on magnets, and in our tests on 54 other crystals with direct gaps over 1.2 eV, it missed the refractive index measured below the gap by 3% on average."}, "notes": ["In a magnet one shift for all transitions is crude, and those within an ion's own shell, which colour many such crystals, are missing.", "The onsets share the error of HSE06's gap. In our tests on 44 magnetic insulators of 3d metals, HSE06 missed the measured gap, mostly an edge of absorption, by 0.7 eV on average, and was usually too wide.", "The remaining notes are on the crystal's structure and ground state.", "In our tests on five chlorides and bromides, the gap in r²SCAN with a U was up to 1.5 eV too narrow. We have tested no fluoride, whose gap may be several eV too narrow.", "r²SCAN+U can choose the wrong magnetic order, or give one to a crystal that really has none."], "structure": {"cell": {"a": 10.461, "b": 6.325, "c": 6.29, "beta": 118.66}, "sites": [["Cs", "4i", 0.2298, 0, 0.6865], ["Cu", "4i", 0.4402, 0, 0.2722], ["Ni", "2a", 0, 0, 0], ["F", "4i", 0.2198, 0, 0.1868], ["F", "8j", 0.0039, 0.2203, 0.7677]], "relaxed_in": "r²SCAN+U (U = 2.4 eV on Ni)", "starting_structure": "a calculated one from the Alexandria database"}, "values": {"refractive_index_at_long_wavelengths": 1.66, "electronic_permittivity": 2.75, "refractive_index_at_589_nm": 1.69, "refractive_index_at_589_nm_by_polarisation": {"along b": 1.63, "along a": 1.67, "perpendicular to the ab plane": 1.78}, "birefringence_at_long_wavelengths": 0.117, "birefringence_at_589_nm": 0.145, "abbe_number": 23, "onset_of_direct_absorption_at_1_per_μm_eV": 3.52, "onset_above_band_gap_eV": 0.25, "onset_of_direct_absorption_at_10_per_μm_eV": 3.83, "direct_absorption_at_589_nm_per_μm": 0, "efficiency_of_an_ideal_solar_cell_0.5_μm_thick_by_direct_absorption_percent": 1.4}, "ground_state": {"method": "r²SCAN+U", "program": "dft", "energy_above_hull_meV_per_atom": 150, "magnetic_order": "antiferromagnetic"}, "notes_on_the_results": {"notes": ["Every transition is moved up by 1.64 eV, which makes the least direct gap 3.30 eV, as in HSE06. The band gap in HSE06 is 3.27 eV, and without phonons nothing is absorbed between the two.", "The transition across r²SCAN+U's least direct gap is weak: its Kane energy 2|p|²/m is 0.06 eV, as a mean over polarisations. No transition at that point up to 3.0 eV higher has a mean Kane energy of 1 eV.", "Some polarisation reaches 1 per μm at 3.35 eV, and at 3.70 eV all of them do, a spread of 0.35 eV. The first polarisation lies at 22° from c and the last perpendicular to the bc plane, 71° apart.", "Up to 10 eV, the mean ε₂, smoothed by 0.1 eV, has peaks of 1.2 at 4.3 eV and 1.7 at 8.1 eV."]}, "run_times": {"this_property": ["HSE06 single point with band energies (22 atoms, 24 k-points, bands at 4 k-points, spin-polarised): 92 s on 16 vCPUs (Intel Xeon).", "r²SCAN+U single point with independent-particle optics (22 atoms, 108 k-points, 200 bands, k·p interpolation between the k-points, spin-polarised): 71 s on 16 vCPUs (Intel Xeon).", "r²SCAN+U single point with independent-particle optics (22 atoms, 108 k-points, 1 k-point for the optics, 44 empty bands, spin-polarised): 48 s on 16 vCPUs (Intel Xeon).", "Together these used 56 vCPU-minutes."]}}